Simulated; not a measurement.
{"formula": "Na3VB6O13", "space_group": "P2_12_12_1", "property": "relaxed structure and ground state", "method": {"name": "vdW-DF2", "program": "VASP 6.6.1", "in_general": "The crystal is relaxed with density functional theory in VASP, a plane-wave PAW code, using vdW-DF2, a nonlocal van der Waals functional, with spin. DFT starts from a learned potential's guess (PET-MAD or PET-OMat) where that lies near the starting structure, and from the starting structure too where the guess goes far. A few collinear magnetic orders are tried wherever a moment survives, and the relaxation keeps the starting symmetry unless such an order lowers it. All this is at 0 K, for perfectly ordered crystals, without zero-point energy, spin–orbit coupling or a Hubbard U. VASP gives the energies, forces and stresses, and our own optimiser moves the atoms and the cell, with the stress corrected for the finite cutoff."}, "values": {"volume_Å3_per_atom": 11.14, "density_g_per_cm3": 2.55, "formation_energy_eV_per_atom": -2.593, "band_gap_eV": 3.22, "least_direct_gap_eV": 3.22, "magnetic_order": "none"}, "structure": {"cell": {"a": 7.751, "b": 10.385, "c": 12.727}, "sites": [["Na", "4a", 0.1343, 0.0022, 0.023], ["Na", "4a", 0.2304, 0.2921, 0.2622], ["Na", "4a", 0.2345, 0.7294, 0.26], ["V", "4a", 0.0477, 0.9839, 0.7467], ["B", "4a", 0.0299, 0.6301, 0.0769], ["B", "4a", 0.0311, 0.3708, 0.0765], ["B", "4a", 0.0936, 0.0018, 0.2748], ["B", "4a", 0.1981, 0.2761, 0.5055], ["B", "4a", 0.2036, 0.7249, 0.5021], ["B", "4a", 0.2233, 0.502, 0.941], ["O", "4a", 0.0194, 0.8325, 0.7897], ["O", "4a", 0.0315, 0.117, 0.3124], ["O", "4a", 0.0406, 0.0822, 0.8512], ["O", "4a", 0.0333, 0.8863, 0.3136], ["O", "4a", 0.1112, 0.8373, 0.494], ["O", "4a", 0.1059, 0.5004, 0.0389], ["O", "4a", 0.1174, 0.1601, 0.4906], ["O", "4a", 0.1211, 0.5248, 0.8438], ["O", "4a", 0.1551, 0.3876, 0.4504], ["O", "4a", 0.1654, 0.7263, 0.0752], ["O", "4a", 0.1696, 0.2764, 0.0784], ["O", "4a", 0.1823, 0.6214, 0.4335], ["O", "4a", 0.2236, 0.0009, 0.1993]], "relaxed_in": "vdW-DF2", "starting_structure": "a measured one from the Crystallography Open Database", "before_relaxation": {"space_group": "P2_12_12_1", "cell": {"a": 7.736, "b": 10.188, "c": 12.57}, "sites": [["Na", "4a", 0.1306, 0.0018, 0.0246], ["Na", "4a", 0.2315, 0.2884, 0.2622], ["Na", "4a", 0.236, 0.721, 0.2615], ["V", "4a", 0.0479, 0.9927, 0.7483], ["B", "4a", 0.0315, 0.6298, 0.0751], ["B", "4a", 0.0324, 0.3701, 0.0746], ["B", "4a", 0.096, 0.0005, 0.2776], ["B", "4a", 0.1987, 0.2742, 0.5053], ["B", "4a", 0.1994, 0.726, 0.5051], ["B", "4a", 0.225, 0.5015, 0.9411], ["O", "4a", 0.0269, 0.8519, 0.8116], ["O", "4a", 0.0315, 0.117, 0.3147], ["O", "4a", 0.0365, 0.1083, 0.8386], ["O", "4a", 0.0358, 0.884, 0.3163], ["O", "4a", 0.108, 0.8393, 0.4981], ["O", "4a", 0.11, 0.4998, 0.0392], ["O", "4a", 0.1118, 0.1585, 0.4954], ["O", "4a", 0.124, 0.5103, 0.8428], ["O", "4a", 0.1614, 0.3841, 0.4459], ["O", "4a", 0.1652, 0.7283, 0.0754], ["O", "4a", 0.1669, 0.2728, 0.077], ["O", "4a", 0.1709, 0.6195, 0.4392], ["O", "4a", 0.2247, 0.0007, 0.2017]]}}, "measured": ["The calculation began from the structure of COD 4502270 (Fan et al., Crystal Growth & Design, 2009, doi:10.1021/cg900877h)."], "notes_on_the_results": {"notes": ["Relaxed Na₃VB₆O₁₃: space group P2_12_12_1, 92 atoms in the primitive cell, 11.14 Å³ per atom, 2.55 g/cm³", "Neighbours: Na1 has 8 O at 2.35 to 2.95 Å. Na2 has 8 O (6 at 2.36 to 2.66 and 2 at 3.09 to 3.13 Å) [1 more O at 3.33 Å]. Na3 has 8 O (5 at 2.36 to 2.54 and 3 at 2.87 to 3.06 Å) [1 more O at 3.32 Å]. V has 4 O (2 at 1.68, 1 at 1.79 and 1 at 1.88 Å) [VO₄ tetrahedron, uneven bonds, angles 104 to 118°]. B1, B2 and B6 have 4 O at 1.45 to 1.55 Å. B3, B4 and B5 have 3 O at 1.37 to 1.39 Å. O1 has 1 V at 1.68 Å and 2 Na at 2.36 and 2.39 Å. O2, O4 and O9 have 2 B at 1.38 to 1.49 Å (121 to 123° apart) and 2 Na at 2.36 to 2.66 Å. O3 has 1 V at 1.68 Å and 3 Na (1 at 2.45, 1 at 2.87 and 1 at 3.09 Å). O5 and O7 have 2 B at 1.37 to 1.46 Å (129 to 130° apart) and 1 Na at 2.59 to 2.61 Å. O6 has 3 B (2 at 1.54 and 1 at 1.55 Å). O8 and O13 have 1 B at 1.39 to 1.49 Å, 1 V at 1.79 to 1.88 Å (B–O–V 117 to 152°) and 2 Na (1 at 2.35 to 2.45 and 1 at 2.92 to 3.06 Å). O10 and O11 have 2 B at 1.38 to 1.45 Å (121 to 124° apart) and 2 Na (1 at 2.39 to 2.41 and 1 at 2.95 Å). O12 has 2 B at 1.39 and 1.48 Å (125° apart) and 2 Na at 2.51 and 2.80 Å. The shortest Na–B distance is 2.94 Å, Na–V 3.29 Å and Na–Na 3.67 Å.", "DFT ends in this structure both from the starting structure and from a learned potential's guess.", "Formation energy: −2.593 eV per atom, from bcc Na (space group Im-3m), bcc V (space group Im-3m), α-rhombohedral B (space group R-3m) and O₂ molecules.", "Magnetism: no moments survive from a start with parallel spins.", "Band gap (vdW-DF2): 3.22 eV, direct, at Γ."]}, "run_times": {"this_calculation": ["The learned potential PET-OMat, first guess at the structure, which DFT may not use (92 atoms): 46 s on 4 vCPUs (AMD EPYC).", "VASP, vdW-DF2 single point, 3 runs (92 atoms): from 20 min (8 k-points, spin-polarised, light settings) to 24 min (24 k-points) on 32 vCPUs, summing to 67 min.", "The learned potential PET-OMat, finite-difference Hessian to precondition DFT's relaxation, 2 runs (92 atoms): 45 to 58 s each on 4 vCPUs (AMD EPYC).", "VASP, vdW-DF2 relaxation, 2 runs (92 atoms): 47 min (8 k-points, 6 steps) and 75 min (4 k-points, 10 steps) on 32 vCPUs (AMD EPYC).", "VASP, vdW-DF2 single point with band energies (92 atoms, 12 k-points, bands at 32 k-points): 57 min on 32 vCPUs (AMD EPYC).", "Together these used 131 vCPU-hours."]}}